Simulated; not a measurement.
{"material": "P6₃/mmc Os(0001) on P6₃/mmc Ti₂AlC(0001)", "family": "joints between two conductors", "design": {"substrate": "Ti2AlC", "film": "Os", "fit": 1}, "method": "One abrupt interface between two stoichiometric slabs in vacuum, at 0 K, with the film strained to the substrate. Indices are on the axes of each space group's standard setting. Each crystal was relaxed beforehand in r²SCAN+rVV10 in VASP. The learned potential PET-MAD ranked its faces and endings, and with D3 chose the arrangement, and but for magnetic metals and some other magnets set the film's thinning and inner displacements and each slab's far face, which DFT holds as they are. r²SCAN+rVV10 in our DFT code (PAW, 480 eV, dipole correction) relaxed up to 6 Å on each side of the interface, and the same atoms of each slab alone, for up to three pairs of endings. The values are those of the pair with the highest work of separation less the cost of its two cuts, which is the potential's less what the bare slabs gain in DFT.", "check_against_measurements": {"summary": "The works were compared with published values for 30 pairs. The 6 pairs of solid elements, whose values rest on estimated surface energies, were 0.27 J/m² off (root mean square), but the 24 of a metal on a carbide, nitride or boride, mostly measured as liquid drops and then raised by 28% (the median by which the solid metals' calculated surface energies exceed their liquids' measured surface tensions), were 1.3 J/m² too high on average, and their differences hardly beat predicting none (1.15 against 1.26 J/m²). The work functions of 41 faces, nearly all of elements, were 0.31 eV off, and 0.11 eV too low on average. Works between other compounds, and the distance, are unchecked. About a fifth of the library was added after this comparison: most of its magnets, ordered alloys and semimetals, every crystal of over 24 atoms, and those with Pr, Nd or a noble gas.", "properties": {"work of separation": {"bar": "missed, with an error in a change of 1.18 J/m², against a bar of 0.45 and 1.44 for predicting no change", "least_change_taken_as_resolved": "1.45 J/m²"}, "contact potential": {"bar": "missed, with an error in a change of 0.41 eV, against a bar of 0.30 and 0.82 for predicting no change", "least_change_taken_as_resolved": "0.45 eV"}}}, "warnings": ["Nothing tests how far the two crystals would react in time, or whether this interface could be grown. Other faces, endings or oxygen contents can give very different values."], "substrate": {"formula": "Ti2AlC", "space_group": "P6_3/mmc", "lattice_lengths_A": [3.052, 3.052, 13.682], "face": "(0001)", "cells_in_the_ending": 1, "outer_planes_before_relaxing": "Ti, C at 1.1 Å, Ti at 2.3 Å", "on_the_relaxed_bare_face": "each element's outermost atom lies at a depth of 0.0 Å for Ti, 1.1 Å for C and 4.6 Å for Al", "bare_work_function_eV": 4.82}, "film": {"formula": "Os", "space_group": "P6_3/mmc", "lattice_lengths_A": [2.728, 2.728, 4.315], "face": "(0001)", "cells_in_the_ending": 1, "outer_planes_before_relaxing": "Os, Os at 2.2 Å", "note": "The lattice lengths are the unstrained crystal's, and the bare levels the strained film's.", "bare_work_function_eV": 5.54}, "fit": "4 cells of Os(0001) on 3 of Ti₂AlC(0001), with [2-1-10] along [1-100], in 24.2 Å² and 48 atoms; the film is strained by −3.1% and −3.1% in the plane and +1.5% along its normal", "values": {"work_of_separation_J_per_m2": 5.79, "shortest_distance_across_A": 2.55, "contact_potential_eV": 0.72}, "standard_errors": {}, "definitions": {"work_of_separation_J_per_m2": "The energy to part the interface into two relaxed slabs, with the film still strained.", "shortest_distance_across_A": "The shortest distance between an atom of the substrate and one of the film.", "contact_potential_eV": "The film's work function less the substrate's, on the bare faces that join."}, "search": ["the learned potential PET-MAD, with D3's dispersion, relaxed 32 placings of 2 pairs of endings, and has a work of separation of 6.01 J/m² for this one", "Ti₂AlC ends, before relaxing and in one cell of its face, in Ti, C at 1.1 Å, Ti at 2.3 Å", "Os ends, before relaxing and in one cell of its face, in Os, Os at 2.2 Å"], "other_endings": [], "bonding": "shortest distance across 2.55 Å (Os–Ti, the film's atom first); contacts within 1.17 times their covalent radii and 0.7 Å of both atoms' shortest: Os–Ti 33.1 per nm² at 2.55–3.25 Å", "structure": {"cell_A": [[0.0, 5.286, 0.0], [-4.578, -2.643, 0.0], [0.0, 0.0, 38.4]], "symbols": "Al Ti C Ti Al Ti C Ti Al Ti C Ti Al Ti C Ti Al Ti C Ti Al Ti C Ti Os Os Os Os Os Os Os Os Os Os Os Os Os Os Os Os Os Os Os Os Os Os Os Os", "substrate_atoms": 24, "positions_from_the_learned_potential_A": [[-3.05, 1.76, 6.91], [-1.52, 0.88, 9.14], [-3.05, -0.0, 10.3], [-3.05, 1.76, 11.45], [-1.53, 0.88, 13.7], [-3.05, 1.76, 15.95], [-3.05, -0.02, 17.09], [-1.57, 0.92, 18.26], [-4.57, -0.88, 6.91], [-3.05, 3.52, 9.14], [-4.58, 2.64, 10.3], [-4.58, -0.88, 11.45], [-3.05, -1.76, 13.7], [-4.58, -0.88, 15.95], [-0.01, 0.01, 17.09], [-3.05, 3.46, 18.26], [-1.52, 4.4, 6.91], [-4.58, 0.88, 9.14], [-1.52, 2.64, 10.3], [-1.52, 4.4, 11.45], [0.0, 3.52, 13.7], [-1.52, 4.4, 15.95], [-1.51, 2.65, 17.08], [-4.53, 0.9, 18.26], [-1.54, 4.38, 31.49], [-0.78, 3.05, 29.37], [-1.55, 4.38, 27.16], [-0.78, 3.05, 24.98], [-1.54, 4.38, 22.79], [-0.85, 3.02, 20.63], [-1.54, 1.73, 31.49], [-0.78, 0.41, 29.37], [-1.55, 1.73, 27.16], [-0.77, 0.41, 24.98], [-1.55, 1.71, 22.79], [-0.72, 0.36, 20.63], [-3.83, 3.05, 31.49], [-3.07, 1.73, 29.37], [-3.83, 3.06, 27.16], [-3.07, 1.73, 24.98], [-3.81, 3.07, 22.79], [-3.07, 1.74, 20.54], [-3.83, 0.41, 31.49], [-3.07, -0.91, 29.37], [-3.83, 0.41, 27.16], [-3.07, -0.9, 24.98], [-3.85, 0.43, 22.79], [-3.06, -0.83, 20.64]], "relaxed_positions_A": [[-3.05, 1.76, 6.91], [-1.52, 0.88, 9.14], [-3.05, -0.0, 10.3], [-3.05, 1.76, 11.45], [-1.53, 0.88, 13.7], [-3.05, 1.76, 15.95], [-3.05, -0.03, 17.1], [-1.57, 0.91, 18.28], [-4.57, -0.88, 6.91], [-3.05, 3.52, 9.14], [-4.58, 2.64, 10.3], [-4.58, -0.88, 11.45], [-3.05, -1.76, 13.7], [-4.57, -0.89, 15.96], [-0.02, 0.0, 17.1], [-3.05, 3.45, 18.28], [-1.52, 4.4, 6.91], [-4.58, 0.88, 9.14], [-1.52, 2.64, 10.3], [-1.52, 4.4, 11.45], [0.0, 3.52, 13.7], [-1.52, 4.4, 15.97], [-1.51, 2.65, 17.1], [-4.52, 0.9, 18.29], [-1.55, 4.41, 31.54], [-0.78, 3.09, 29.42], [-1.55, 4.41, 27.21], [-0.8, 3.07, 24.98], [-1.56, 4.4, 22.8], [-0.87, 3.06, 20.64], [-1.55, 1.77, 31.54], [-0.78, 0.44, 29.42], [-1.55, 1.77, 27.21], [-0.79, 0.43, 24.98], [-1.55, 1.74, 22.82], [-0.73, 0.38, 20.63], [-3.83, 3.09, 31.54], [-3.07, 1.76, 29.42], [-3.84, 3.09, 27.21], [-3.09, 1.75, 24.97], [-3.84, 3.09, 22.82], [-3.07, 1.75, 20.61], [-3.83, 0.44, 31.54], [-3.07, -0.88, 29.42], [-3.84, 0.45, 27.21], [-3.08, -0.89, 24.98], [-3.86, 0.44, 22.82], [-3.08, -0.82, 20.64]], "largest_force_eV_per_A": 0.047}, "run_times": ["structure search with the learned potential PET-MAD and D3 (48 atoms): 96 s on 16 vCPUs (AMD EPYC).", "r²SCAN+rVV10 relaxation of a slab in our DFT code, 3 runs (24 to 48 atoms): 37 to 182 s each on 16 vCPUs (Intel Xeon).", "r²SCAN+rVV10 single point of a slab in our DFT code, 3 runs (24 to 48 atoms): 27 to 304 s each on 16 vCPUs (Intel Xeon)."]}